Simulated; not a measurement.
{"formula": "ZnSeO4", "space_group": "I-4", "property": "band gap under pressure", "method": {"name": "r²SCAN, from cells of slightly less and more volume with the shape and atoms relaxed, at 0 K", "program": "dft", "known_error": "In our tests of r²SCAN on nine mostly stiff crystals without moments, the gap's dE/d ln V was on average 1.0 eV from the measured one and its dE/dP 7 meV per GPa, though a soft crystal's error per GPa can be many times that."}, "notes": ["The remaining notes are on the crystal's structure and ground state.", "The gap in r²SCAN is typically 20 to 30% too narrow, by our tests."], "caution": "Some of these results are doubtful; see the notes after them.", "values": {"gap_slope_with_pressure_meV_per_GPa": 13.5, "gap_slope_with_log_volume_eV": -0.23, "least_direct_gap_slope_with_log_volume_eV": 0.1, "hydrostatic_bulk_modulus_GPa": 17.2}, "structure": {"cell": {"a": 5.177, "c": 7.487}, "sites": [["Zn", "2a", 0, 0, 0], ["Se", "2c", 0, 0.5, 0.25], ["O", "8g", 0.1564, 0.2862, 0.1283]], "relaxed_in": "r²SCAN", "starting_structure": "a calculated one from the Alexandria database"}, "ground_state": {"method": "r²SCAN", "program": "dft", "energy_above_hull_meV_per_atom": 27, "band_gap_eV": 3.91, "magnetic_order": "none"}, "notes_on_the_results": {"notes": ["With 2% less and more volume (steps of 0.02 in ln V), and the shape and atoms relaxed, the pressure changes by +0.35 and −0.34 GPa, which is a bulk modulus of 17.2 GPa. Each 1% of volume changes a by 0.45% and c by 0.11%.", "The r²SCAN gap changes by +3 meV when squeezed and by −6 meV when stretched, so dE/d ln V is −0.23 eV and dE/dP is 13.5 meV per GPa. The two sides differ, so that slope is rough.", "The least direct gap changes by −3 meV when squeezed and by +1 meV when stretched, so its dE/d ln V is 0.10 eV and its dE/dP is −5.6 meV per GPa. The two sides differ, so that slope is rough.", "A slope of under 1 eV in the volume is within the method's error, so even its sign is unsure.", "The remaining notes are on the crystal's structure and ground state.", "The crystal lies 27 meV per atom above another structure of this formula, one from the Materials Project in space group Pnma."]}, "run_times": {"this_property": ["r²SCAN relaxation in a fixed cell, 7 runs (6 atoms, 7×7×7 k-mesh): from 13 s (1 step) to 37 s (4 steps) on 4 vCPUs (Intel Xeon), summing to 2.7 min.", "r²SCAN single point with band energies, 3 runs (6 atoms, bands at 42 k-points): from 8 s (5×5×5 k-mesh) to 12 s (108 k-points) on 4 vCPUs (Intel Xeon), summing to 32 s.", "Together these used 13 vCPU-minutes."]}}